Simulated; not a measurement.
{"formula": "Ti4CuGaC2", "space_group": "P-6m2", "property": "a calculation that gave no result", "of": {"calculation": "magnetocrystalline anisotropy", "settings": {"functional": "r2SCAN", "self-consistent": false}}, "method": {"name": "magnetocrystalline anisotropy, for the crystal as relaxed in r²SCAN", "program": "dft"}, "caution": "The crystal's structure or ground state is in some doubt; see the notes after the results.", "structure": {"cell": {"a": 3.041, "c": 13.25}, "sites": [["Ti", "2g", 0, 0, 0.3339], ["Ti", "2h", "1/3", "2/3", 0.1579], ["Cu", "1a", 0, 0, 0], ["Ga", "1d", "1/3", "2/3", 0.5], ["C", "2i", "2/3", "1/3", 0.2473]], "relaxed_in": "r²SCAN", "starting_structure": "a calculated one from the Open Quantum Materials Database"}, "ground_state": {"method": "r²SCAN", "program": "dft", "energy_above_hull_meV_per_atom": 87, "magnetic_order": "ferromagnetic", "kind_of_order_is_decided_in_this_method": false}, "notes_on_the_results": {"notes": ["The anisotropy is not settled, since the spins' response to spin–orbit coupling could not be solved.", "The remaining notes are on the crystal's structure and ground state.", "The magnetic order is undecided, since a rougher run with opposed spins, which are slight within the atomic spheres, ended near or below parallel spins and wasn't followed up. DFT often gives a metal weak moments that the real one lacks, so this one's may not be real."]}, "run_times": {"this_calculation": ["r²SCAN single point with force-theorem magnetic anisotropy, stopped by an error (8 atoms, 432 k-points, spin-polarised): 44 s on 16 vCPUs (Intel Xeon)."]}}